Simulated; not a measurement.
{"formula": "MnMoS4", "space_group": "P-6m2", "property": "magnetic ordering temperature, exchange couplings and magnons", "method": {"name": "r²SCAN linear response, with a classical Monte Carlo", "program": "The DFT code and UppASD 6.0.2", "known_error": "On insulators it came within a fifth of the measured ordering temperature for 10 of 16 in our first test, but within a quarter for only 3 of 11 in a second, where it gave 0.5 to 5 times the measured one."}, "notes": ["These values belong to the calculated collinear order, which may well not be the real one, and another order would have others.", "The spins are turned slightly, with all the electrons free to relax, and the energy is mapped on E = −Σ J e·e over pairs of unit vectors, so a positive J favours parallel spins.", "The response is on a k-mesh of 80 points, with 252 empty bands and a smearing of 0.05 eV.", "The model leaves out anisotropy, which can hold a collinear order against a small gain.", "The Curie–Weiss temperature is much rougher than an ordering temperature, and can have the wrong sign where couplings compete.", "A coupling's neighbours are the number of such pairs that an atom of its first site has, on average.", "With the same couplings, quantum spins S would have mean-field and Curie–Weiss temperatures (S + 1)/S times as large as these classical ones.", "For Cr, Mn, Fe and Ni, r²SCAN's couplings are about 1.1 to 1.7 times too strong (judging by Alaei et al., arXiv:2504.15764). Classical spins order too low, which partly hides that in the temperature.", "The remaining notes are on the crystal's structure and ground state.", "Without a U, the gap in r²SCAN+rVV10 of a compound with moments on an open d shell can be several times too narrow.", "r²SCAN+rVV10 can choose the wrong magnetic order, or give one to a crystal that really has none."], "caution": "Some of these results are doubtful; see the notes after them.", "structure": {"cell": {"a": 3.198, "c": 12.05}, "sites": [["Mn", "1a", 0, 0, 0], ["Mo", "1d", "1/3", "2/3", 0.5], ["S", "2h", "1/3", "2/3", 0.1168], ["S", "2i", "2/3", "1/3", 0.3716]], "relaxed_in": "r²SCAN+rVV10", "starting_structure": "a calculated one from the Open Quantum Materials Database"}, "values": {"neel_temperature_K": null, "mean_field_temperature_K": null, "curie_weiss_temperature_K": -1190, "model_keeps_the_order": false, "magnon_bandwidth_meV": null, "mean_spins_with_what_they_induce_μB": {"Mn": 2.48}, "chief_couplings": [{"pair": "Mn–Mn", "distance_Å": 3.2, "neighbours": 2, "spins": "opposed", "J_meV": -62.0}, {"pair": "Mn–Mn", "distance_Å": 3.2, "neighbours": 4, "spins": "half opposed", "J_meV": -38.8}, {"pair": "Mn–Mn", "distance_Å": 5.54, "neighbours": 2, "spins": "parallel", "J_meV": 4.3}, {"pair": "Mn–Mn", "distance_Å": 5.54, "neighbours": 4, "spins": "half opposed", "J_meV": -4.1}, {"pair": "Mn–Mn", "distance_Å": 6.4, "neighbours": 2, "spins": "parallel", "J_meV": -5.2}, {"pair": "Mn–Mn", "distance_Å": 6.4, "neighbours": 2, "spins": "opposed", "J_meV": -3.4}, {"pair": "Mn–Mn", "distance_Å": 6.4, "neighbours": 2, "spins": "opposed", "J_meV": -1.4}]}, "ground_state": {"method": "r²SCAN+rVV10", "program": "dft", "energy_above_hull_meV_per_atom": 85, "magnetic_order": "antiferromagnetic"}, "notes_on_the_results": {"notes": ["In this calculation it is an insulator.", "All of one atom's couplings add up to: Mn +152 meV. In such a sum each counts as positive where it favours this order. The model fades them out between 7 and 14 Å, and each sum is of the faded ones, though the chief couplings are given whole. Pairs that the crystal's symmetry relates have different couplings in this order, which no Heisenberg model on a rigid lattice would give. One cause may be that the order strains the cell, so that the pairs' lengths differ from those listed by up to 0.08 Å. The couplings are therefore averaged for all but the magnons, and then add up to: Mn +98.5 meV. In the model, parallel spins lie 203 meV per spin above this order, with the structure held.", "Cooled in UppASD, the model ends in a spiral or canted state, 20 meV per spin below this order. That gain is 28.6% of the cooled state's energy. In that state the Mn–Mn pairs at 3.20 Å that are parallel in this order have a mean cosine of −0.50, and the Mn–Mn pairs at 3.20 Å that are opposed in this order have a mean cosine of −0.50.", "In a classical Monte Carlo (UppASD) the cooled state orders at 162 K, against 534 K in mean field. Since that state isn't the collinear order that was calculated, neither of its temperatures is given as a value. Couplings from small turns may not hold so far from the calculated order, so they suggest only that turning some spins would lower it. In one direction its order has next to no stiffness, since its layers or chains are hardly coupled or since couplings cancel, and a lone layer or chain of such spins never quite orders. So the Monte Carlo's figure is only an estimate: the temperature at which the order spreads across the finite sample that was simulated, or across one of its layers. Whether and where the real crystal orders would depend on its anisotropy and on quantum fluctuations, which are left out.", "The remaining notes are on the crystal's structure and ground state.", "The crystal's relaxation moved far from the starting structure.", "The crystal's relaxation began in space group Amm2 with 6 atoms in the primitive cell, and ended within 0.03 Å of the higher symmetry of space group P-6m2.", "A non-collinear magnetic order, of which none was calculated, is likely to be lower.", "In its magnetic order, a distortion strains the crystal by up to 0.3% and shifts atoms by up to 0.04 Å, which is averaged out in the structure that is given."]}, "run_times": {"this_property": ["r²SCAN single point (24 atoms, 40 k-points, spin-polarised, light settings): 17 s on 16 vCPUs (AMD EPYC).", "r²SCAN single point with exchange couplings (24 atoms, 80 k-points, spin-polarised): 28 min on 16 vCPUs (AMD EPYC).", "UppASD, classical Heisenberg Monte Carlo temperature scan with the model's ground state and spin waves (4 spins and 220 couplings per cell, supercells of some thousands of spins): 49 s on 16 vCPUs (Intel Xeon).", "Together these used 7.7 vCPU-hours."]}}